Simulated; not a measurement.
{"formula": "La2MnAuN", "space_group": "P4/mmm", "property": "relaxed structure and formation energy", "method": {"name": "r²SCAN", "program": "dft", "known_error": "On magnetic metals in our tests, it missed measured formation enthalpies by 0.08 eV per atom and volumes by 2% on average. Its competing phases and elements may have used any of our builds. Put on one zero, their energies agreed within 0.13 meV per atom in nine of ten, but about one magnetic run in fifty ended in another state."}, "notes": ["A learned potential took the relaxation's first steps, and DFT finished it. No distortion of lower symmetry was looked for, except any that an order of spins or orbitals brings, so the crystal may be unstable against one.", "The values with spin–orbit coupling rest on a further run, with no atom moved and the spins started along c. All the others leave it out.", "The hull is built from a list of measured and predicted phases of these elements, in the same method. Most of those were relaxed by a learned potential and then loosely by DFT, which in a few left the potential's cell as it was.", "In our tests the cohesive energies of 22 transition metals missed by 0.4 eV per atom on average, and a compound carries its elements' errors in proportion.", "The states at the Fermi level are averaged over about 0.1 eV.", "Our list of phases has no other structure of this formula, so none was compared.", "r²SCAN can give a metal moments that are too large, or that the real one lacks, and can choose the wrong order."], "caution": "Some of these results are doubtful; see the notes after them.", "structure": {"cell": {"a": 5.293, "c": 3.826}, "sites": [["La", "2e", 0, 0.5, 0.5], ["Mn", "1a", 0, 0, 0], ["Au", "1c", 0.5, 0.5, 0], ["N", "1b", 0, 0, 0.5]], "relaxed_in": "r²SCAN", "before_relaxation": {"source": "a calculated one from the Alexandria database", "space_group": "P4/mmm", "cell": {"a": 5.311, "c": 3.702}, "sites": [["La", "2e", 0, 0.5, 0.5], ["Mn", "1a", 0, 0, 0], ["Au", "1c", 0.5, 0.5, 0], ["N", "1b", 0, 0, 0.5]]}}, "values": {"formation_energy_eV_per_atom": -0.942, "energy_above_hull_meV_per_atom": 30, "cohesive_energy_eV_per_atom": 4.8, "band_gap_eV": 0.0, "states_at_fermi_level_per_eV_per_atom": 0.62, "unenhanced_sommerfeld_coefficient_mJ_per_K2_per_mol_of_atoms": 1.45, "density_g_per_cm3": 8.42, "volume_Å3_per_atom": 21.44, "magnetic_order": "antiferromagnetic", "kind_of_order_is_decided_in_this_method": true, "net_moment_μB_per_formula_unit": 0.0, "formation_energy_with_spin_orbit_eV_per_atom": -0.951, "band_gap_with_spin_orbit_eV": 0.0, "states_at_fermi_level_with_spin_orbit_per_eV_per_atom": 0.59, "dimensions_of_bonding": 3, "is_polar": false, "nearest_neighbours_Å": {"Mn–N": 1.91, "La–N": 2.65, "La–Au": 3.27}, "neighbours": {"La": "2 N at 2.65 Å (180° apart), 4 Mn at 3.27 Å, 4 Au at 3.27 Å and 6 La (4 at 3.74 and 2 at 3.83 Å)", "Mn": "2 N at 1.91 Å (180° apart) and 8 La at 3.27 Å", "Au": "8 La at 3.27 Å", "N": "2 Mn at 1.91 Å (180° apart) and 4 La at 2.65 Å [NMn₂La₄ octahedron]"}, "shortest_distances_of_other_pairs_Å": {"Mn–Au": 3.74, "Mn–Mn": 3.83, "Au–Au": 3.83}, "lowest_mixture_of_other_formulas": [{"formula": "LaAu", "space_group": "Cmcm", "share_of_atoms": 0.4, "formation_energy_eV_per_atom": -0.9, "structure_is_from": "the Materials Project"}, {"formula": "LaN", "space_group": "I4mm", "share_of_atoms": 0.4, "formation_energy_eV_per_atom": -1.531, "structure_is_from": "our own calculations"}, {"formula": "Mn", "share_of_atoms": 0.2}], "energy_above_that_mixture_meV_per_atom": 30}, "notes_on_the_results": {"notes": ["The formation energy is relative to double hcp La, antiferromagnetic δ-Mn (lower in r²SCAN than its usual form), fcc Au and N₂ molecules.", "The LaN in the mixture lies 12 meV per atom below a measured form, which is in space group Fm-3m (COD 1537959).", "In its magnetic order, a distortion strains the crystal by up to 0.8% and shifts atoms by up to 0.02 Å, which is averaged out in the structure that is given."]}, "run_times": {"relaxation_and_ground_state": ["The learned potential PET-OMat, first guess at the structure, which DFT may not use (5 atoms): 7 s on 4 vCPUs (AMD EPYC).", "r²SCAN single point, 9 runs (spin-polarised): from 5 s (5 atoms, 90 k-points) to 37 s (10 atoms, 216 k-points, light settings) on 4 vCPUs, summing to 2.9 min.", "r²SCAN single point, 8 runs (spin-polarised): from 11 s (10 atoms, 512 k-points) to 89 s (20 atoms, 256 k-points) on 16 vCPUs, summing to 4.4 min.", "r²SCAN relaxation, 2 runs (5 atoms, 350 k-points, spin-polarised): 22 s (2 steps) and 26 s (5 steps) on 4 vCPUs.", "r²SCAN relaxation, 5 runs (spin-polarised): from 12 s (10 atoms, 192 k-points, 5 steps) to 54 s (20 atoms, 105 k-points, 5 steps) on 16 vCPUs (Intel Xeon), summing to 2.7 min.", "r²SCAN single point with band energies (20 atoms, 256 k-points, bands at 114 k-points, spin-polarised): 1.8 min on 16 vCPUs (Intel Xeon).", "r²SCAN single point with density of states (20 atoms, 48 k-points, 384-point k-mesh for the density of states, spin-polarised): 55 s on 16 vCPUs (Intel Xeon).", "r²SCAN+SOC single point with density of states (20 atoms, 48 k-points, 384-point k-mesh for the density of states): 2.6 min on 16 vCPUs (Intel Xeon).", "Together these used 3.6 vCPU-hours."]}}